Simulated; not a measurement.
{"formula": "Sr2Mn3(HPO4)2(PO4)2", "space_group": "P2_1/c", "property": "band gap", "method": {"name": "HSE06, without phonons or spin–orbit coupling", "program": "dft"}, "notes": ["Excitations within a partly filled d shell can absorb light far below this gap.", "Coordinates of k are in the reciprocal axes of the conventional cell.", "The remaining notes are on the crystal's structure and ground state.", "r²SCAN+U can choose the wrong magnetic order, or give one to a crystal that really has none."], "caution": "The crystal's structure or ground state is in some doubt; see the notes after the results.", "structure": {"cell": {"a": 7.86, "b": 8.758, "c": 9.655, "beta": 101.67}, "sites": [["Sr", "4e", 0.4265, 0.0231, 0.2662], ["Mn", "2a", 0, 0, 0], ["Mn", "4e", 0.106, 0.6437, 0.0952], ["H", "4e", 0.3954, 0.1575, 0.9285], ["P", "4e", 0.144, 0.2029, 0.7305], ["P", "4e", 0.3503, 0.7155, 0.438], ["O", "4e", 0.0601, 0.1799, 0.8601], ["O", "4e", 0.063, 0.0945, 0.6091], ["O", "4e", 0.1205, 0.1293, 0.1849], ["O", "4e", 0.2427, 0.6246, 0.5244], ["O", "4e", 0.299, 0.6965, 0.2783], ["O", "4e", 0.3419, 0.1715, 0.7746], ["O", "4e", 0.3513, 0.6167, 0.9855], ["O", "4e", 0.4563, 0.1547, 0.0331]], "relaxed_in": "r²SCAN+U (U = 1.7 eV on Mn)", "starting_structure": "a measured one from the Crystallography Open Database"}, "values": {"band_gap_eV": 5.24, "gap_type": "indirect, but nearly direct", "valence_top_at": "zone-boundary point k = (0, 0.5, 0)", "conduction_bottom_at": "Γ", "least_direct_gap_eV": 5.26, "least_direct_gap_at": "Γ", "sizes_of_the_largest_moments_within_atomic_spheres_μB": {"Mn": 4.3}}, "ground_state": {"method": "r²SCAN+U", "program": "dft", "energy_above_hull_meV_per_atom": 0, "band_gap_eV": 4.2, "magnetic_order": "antiferromagnetic"}, "notes_on_the_results": {"notes": ["The remaining notes are on the crystal's structure and ground state.", "In rougher runs, whose k-points may differ, another magnetic order lies only 2.7 meV per Mn above the one that is given, and has a gap in r²SCAN+U that is about 0.4 eV narrower."], "on_the_method": {"known_error": "We have no test on such salts of divalent manganese, and in our tests on ten ionic halides without moments, to which it gave 4 to 6 eV, HSE06 was 1.1 to 2.6 eV narrower than the measured band gap."}}, "run_times": {"this_property": ["HSE06 single point with band energies (54 atoms, 12 k-points, bands at 6 k-points, spin-polarised): 78 s on 32 vCPUs (AMD EPYC)."]}}